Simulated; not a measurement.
{"formula": "CaRh2Al3", "space_group": "Cmcm", "property": "plasma frequency and Fermi velocity", "method": {"name": "r²SCAN", "program": "The DFT code and BoltzTraP2 26.3.1", "known_error": "In our tests on 28 metals, its plasma frequencies missed the measured ones by 13% in the median and were mostly too high, most of all in the magnets Fe and FeSn, at 1.7 and 2.6 times the measured."}, "notes": ["BoltzTraP2 interpolated the bands from 1071 irreducible k-points. The sums over the Fermi surface are at 300 K, without spin–orbit coupling. The plasma frequency is Drude's, unscreened. All electrons are taken to have one mean free path λ, which isn't calculated. Correlations that make electrons heavier are left out."], "structure": {"cell": {"a": 9.858, "b": 7.878, "c": 5.587}, "sites": [["Ca", "4c", 0, 0.1474, 0.25], ["Rh", "8e", 0.2934, 0, 0], ["Al", "4c", 0, 0.5435, 0.25], ["Al", "8g", 0.1954, 0.7747, 0.25]], "relaxed_in": "r²SCAN", "starting_structure": "a calculated one from the Alexandria database"}, "values": {"plasma_frequency_eV": 3.67, "rms_fermi_velocity_1e5_m_per_s": 5.02, "resistivity_times_mean_free_path_1e-16_ohm_m2": 19.9, "lowest_plasma_frequency_eV": 3.15, "highest_plasma_frequency_eV": 4.05, "resistivity_times_mean_free_path_along_best_axis_1e-16_ohm_m2": 16.3, "resistivity_times_mean_free_path_along_worst_axis_1e-16_ohm_m2": 25.5}, "ground_state": {"method": "r²SCAN", "program": "dft", "energy_above_hull_meV_per_atom": 58, "magnetic_order": "none"}, "notes_on_the_results": {"notes": ["The plasma frequency is 4.05 eV along b, 3.75 along a and 3.15 along c, with a root mean square of 3.67. On their own k-mesh, these sums have 0.37 states per eV and atom at the Fermi level.", "The resistivity times λ is 16.3 × 10⁻¹⁶ Ω m² along b, 19.9 along a and 25.5 along c, with a harmonic mean of 19.9."]}, "run_times": {"this_property": ["r²SCAN single point with band energies, 7 runs (12 atoms, 200 k-points): from 8 s (bands at 64 k-points) to 22 s (bands at 1,071 k-points) on 16 vCPUs (AMD EPYC), summing to 95 s.", "BoltzTraP2, band interpolation and Boltzmann transport, 4 runs (12 atoms, 6 bands): from 4 s (64 irreducible k-points) to 11 s (1,071 irreducible k-points) on 4 vCPUs (AMD EPYC), summing to 25 s.", "Together these used 27 vCPU-minutes."]}}